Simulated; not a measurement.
{"formula": "BiCoO(AsO4)", "space_group": "P-1", "property": "refractive index and optical absorption", "method": {"name": "r²SCAN+U by independent particles, moved to HSE06's gap, without excitons, local fields, phonons or spin–orbit coupling", "program": "dft", "known_error": "We have no test on magnets, and in our tests on 54 other crystals with direct gaps over 1.2 eV, it missed the refractive index measured below the gap by 3% on average."}, "notes": ["In a magnet one shift for all transitions is crude, and those within an ion's own shell, which colour many such crystals, are missing. If p, d or f levels of Bi form a band edge, spin–orbit coupling mixes them, which can brighten a weak or forbidden transition, though not one that parity forbids, and can shrink the spread between polarisations.", "Spin–orbit coupling, which is left out, narrows the band gap by an estimated 0.22 eV, and may move the onsets by as much.", "The onsets share the error of HSE06's gap. In our tests on 44 magnetic insulators of 3d metals, HSE06 missed the measured gap, mostly an edge of absorption, by 0.7 eV on average, and was usually too wide.", "The remaining notes are on the crystal's structure and ground state.", "In our tests on oxides, the gap in r²SCAN with a U missed measured ones by 0.5 eV on average, and was about as often too wide as too narrow.", "With spin–orbit coupling a gap in r²SCAN+U is usually too narrow, so it needn't be nearer the real one than the gap without.", "r²SCAN+U can choose the wrong magnetic order, or give one to a crystal that really has none."], "caution": "The crystal's structure or ground state is in some doubt; see the notes after the results.", "structure": {"cell": {"a": 5.268, "b": 6.842, "c": 6.867, "alpha": 110.15, "beta": 108.15, "gamma": 96.37}, "sites": [["Bi", "2i", 0.0898, 0.2612, 0.0279], ["Co", "2i", 0.3346, 0.8721, 0.7293], ["As", "2i", 0.3452, 0.3163, 0.6113], ["O", "2i", 0.0854, 0.2781, 0.3715], ["O", "2i", 0.2279, 0.1579, 0.7243], ["O", "2i", 0.2687, 1.0045, 0.0453], ["O", "2i", 0.3676, 0.7443, 0.4239], ["O", "2i", 0.4267, 0.5796, 0.7904]], "relaxed_in": "r²SCAN+U (U = 2.3 eV on Co)", "starting_structure": "a calculated one from the Materials Project"}, "values": {"refractive_index_at_long_wavelengths": 2.04, "electronic_permittivity": 4.16, "refractive_index_at_589_nm": 2.09, "refractive_index_at_589_nm_by_polarisation": {"nearly perpendicular to the ab plane": 2.07, "at 38° from b": 2.1, "at 44° from a": 2.12}, "birefringence_at_long_wavelengths": 0.05, "birefringence_at_589_nm": 0.054, "abbe_number": 26, "onset_of_direct_absorption_at_1_per_μm_eV": 4.19, "onset_above_band_gap_eV": 0.16, "onset_of_direct_absorption_at_10_per_μm_eV": 4.8, "direct_absorption_at_589_nm_per_μm": 0, "efficiency_of_an_ideal_solar_cell_0.5_μm_thick_by_direct_absorption_percent": 0.0}, "ground_state": {"method": "r²SCAN+U", "program": "dft", "energy_above_hull_meV_per_atom": 0, "magnetic_order": "antiferromagnetic"}, "notes_on_the_results": {"notes": ["Every transition is moved up by 0.70 eV, which makes the least direct gap 4.10 eV, as in HSE06. The band gap in HSE06 is 4.02 eV, and without phonons nothing is absorbed between the two.", "The transition across r²SCAN+U's least direct gap is forbidden or nearly so: its Kane energy 2|p|²/m is under 0.01 eV. The first transition at that point whose mean Kane energy is 1 eV or more lies 1.09 eV higher.", "Some polarisation reaches 1 per μm at 4.14 eV, and at 4.31 eV all of them do, a spread of 0.17 eV.", "Up to 11 eV, the mean ε₂, smoothed, has a peak of 5.2 at 7.1 eV.", "The remaining notes are on the crystal's structure and ground state.", "The ground state's band edges weren't searched for again with spin–orbit coupling, so its gap with that may be too wide."]}, "run_times": {"this_property": ["HSE06 single point with band energies (32 atoms, 16 k-points, bands at 5 k-points, spin-polarised): 14 min on 16 vCPUs (AMD EPYC).", "r²SCAN+U single point with independent-particle optics, 2 runs (32 atoms, 105 k-points, spin-polarised): 5.0 min (1 k-point for the optics, 70 empty bands) and 48 min (113 empty bands) on 16 vCPUs (Intel Xeon).", "Together these used 18 vCPU-hours."]}}